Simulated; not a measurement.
{"formula": "Ba2InZrO6", "space_group": "P4/mmm", "property": "band gap", "method": {"name": "HSE06, without phonons or spin–orbit coupling", "program": "dft", "known_error": "In our tests HSE06 and r²SCAN disagreed on which magnets are half-metals, as on Co₂MnSi and Co₂FeSi, and we have no test of one spin's gap against measurement."}, "notes": ["HSE06 exaggerates a metal's splitting of the spins, and can make a half-metal of one that really has no such gap, or no moments.", "The calculation keeps the crystal's symmetry, so it could miss a gap that needs orbitals or charges to order, or atoms to pair.", "The remaining notes are on the crystal's structure and ground state.", "r²SCAN can give a metal moments that are too large, or that the real one lacks, and can choose the wrong order."], "caution": "The crystal's structure or ground state is in some doubt; see the notes after the results.", "structure": {"cell": {"a": 4.219, "c": 8.438}, "sites": [["Ba", "2g", 0, 0, 0.2433], ["In", "1c", 0.5, 0.5, 0], ["Zr", "1d", 0.5, 0.5, 0.5], ["O", "2e", 0, 0.5, 0.5], ["O", "2f", 0, 0.5, 0], ["O", "2h", 0.5, 0.5, 0.2552]], "relaxed_in": "r²SCAN", "starting_structure": "a calculated one from the Alexandria database"}, "values": {"band_gap_eV": 0.0, "gap_of_one_spin_eV": 5.2, "sizes_of_the_largest_moments_within_atomic_spheres_μB": {"O": 0.27}}, "ground_state": {"method": "r²SCAN", "program": "dft", "energy_above_hull_meV_per_atom": 68, "band_gap_eV": 0.0, "magnetic_order": "ferromagnetic"}, "notes_on_the_results": {"notes": ["It is a half-metal in HSE06: the majority spin has a gap of 5.20 eV, with the Fermi level about 0.3 eV above the gap's lower edge.", "In r²SCAN it isn't a half-metal.", "The remaining notes are on the crystal's structure and ground state.", "The crystal's carriers and moments are those of holes in its anions' p bands. A functional without exact exchange spreads such holes too far, and so can a hybrid on the same symmetric structure. A real crystal would probably trap them, on single anions or in bonds between two, and not be a magnetic metal."]}, "run_times": {"this_property": ["HSE06 single point with band energies (10 atoms, 128 k-points, bands at 7 k-points, spin-polarised): 54 s on 16 vCPUs (AMD EPYC)."]}}